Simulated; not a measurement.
{"formula": "YZr7", "space_group": "Fm-3m", "property": "optical response and colour of a metal", "method": {"name": "r²SCAN", "program": "dft", "known_error": "In our tests on 21 metals, its reflectance near 633 nm missed the measured one by 4 percentage points in the median, but by 19 to 28 in copper, TiN and AuAl₂, and in an earlier test by 38 in VN."}, "notes": ["The spectrum is that of independent particles, without local fields or spin–orbit coupling. The free electrons' damping isn't calculated, but taken as 0.1 eV. The transitions between bands are smeared by 0.1 eV, and their lifetimes, which would smooth peaks and dips, are left out.", "A reflectance is a flat surface's at normal incidence, and the colour is that of its mirror reflection in daylight. They and ε are means over polarisations. The film is free-standing and has that mean ε, and the sunlight is AM1.5G. The sphere is far smaller than the wavelength, and a value for a range is a mean over photon energy.", "The lowest plasmon is taken as the first energy at which ε₁ rises through zero with an ε₂ under 2, or under 5 if that zero is sharp. The strongest peak of energy loss can lie far higher."], "structure": {"cell": {"a": 9.176}, "sites": [["Y", "4a", 0, 0, 0], ["Zr", "4b", 0.5, 0.5, 0.5], ["Zr", "24d", 0, 0.25, 0.25]], "relaxed_in": "r²SCAN", "starting_structure": "a calculated one from the Alexandria database"}, "values": {"unscreened_plasma_energy_of_free_electrons_eV": 5.57, "lowest_plasmon_eV": 7.94, "interband_onset_eV": null, "reflectance_percent": {"450 nm": 53, "550 nm": 54, "633 nm": 58, "650 nm": 59}, "permittivity_at_633_nm": {"ε1": -5.2, "ε2": 17}, "interband_ε2": {"0.5 eV": 32, "0.75 eV": 39, "1 eV": 38, "1.25 eV": 31, "1.5 eV": 23, "2 eV": 17, "3 eV": 15, "5 eV": 6.4}, "plasmonic_quality_−ε1/ε2_at_633_nm": 0.3, "colour_CIELAB": {"L*": 79, "a*": 2, "b*": 2, "C*": 3}, "sunlight_absorbed_by_an_opaque_piece_percent": 36, "daylight_through_a_10_nm_film_percent": 26, "absorption_of_a_small_sphere_in_water_um2_per_um3": {"400 to 700 nm": 16, "700 to 1350 nm": 4.8}, "mean_interband_ε2_from_800_to_2500_nm": 34}, "ground_state": {"method": "r²SCAN", "program": "dft", "energy_above_hull_meV_per_atom": 125, "magnetic_order": "none"}, "notes_on_the_results": {"notes": ["With the transitions between bands, the lowest plasmon lies at 7.94 eV, where the mean ε₁ rises through zero and ε₂, with the free electrons' part, is 1.6.", "The mean ε₂ of the transitions between bands is already over 1 at 0.3 eV, the lowest energy that is looked at, so no onset is given. A clear window, in which it stays under 1 just above the plasmon, is looked for only where the plasmon lies under 5 eV.", "The absorption of a small sphere of it in water has no strong, clear peak between 0.5 and 5 eV, but rises to 76 μm² per μm³ by 5 eV. The sphere's plasmon needs ε₁ near −3.5 and a small ε₂."]}, "run_times": {"this_property": ["r²SCAN single point with independent-particle optics (8 atoms, 7×7×7 k-mesh, 147 bands, k·p interpolation between the k-points): 40 s on 4 vCPUs (Intel Xeon)."]}}